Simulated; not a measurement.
{"formula": "BaTiO3", "space_group": "R3m", "property": "surface energy and band edges", "of": {"face": "(1 1 -2 0)", "termination": "half a plane of O, with BaTiO at 1.39 Å beneath it as cut"}, "method": {"name": "r²SCAN on a slab, with HSE06 for the band edges that are marked so", "program": "dft", "known_error": "In our tests on ten faces, ionisation energies were on average 0.4 eV off in HSE06 and 0.8 in r²SCAN, and up to 1.1 and 1.7 too low (MgO), and seven faces' affinities 0.3 and 0.4 eV off on average, and up to 0.9 and 1.2; the surface energy is untested."}, "notes": ["The band edges are the crystal's own, and leave out the face's states in the gap.", "The cut leaves half of one plane on each side, and a face that ends in a whole plane can have very different values.", "The cut breaks 26.2 Ba–O (2.78 to 2.84 Å) and 8.7 Ti–O (2.16 Å) bonds per nm², for the two new faces together.", "The slab is bare and stoichiometric. A learned potential (PET-OMat) chose its cut and starting positions, from which r²SCAN relaxed it, with its middle held. A reconstruction may have been missed.", "The remaining notes are on the crystal's structure and ground state.", "The gap in r²SCAN is typically 20 to 30% too narrow, by our tests."], "values": {"surface_energy_J_per_m2": 1.17, "ionisation_energy_eV": 6.23, "electron_affinity_eV": 3.36, "ionisation_energy_hse06_eV": 6.94, "electron_affinity_hse06_eV": 2.98, "gap_at_face_eV": 2.66, "filled_surface_states_above_valence_top_eV": 0.21, "tensile_surface_stress_averaged_over_directions_N_per_m": 0.1, "outer_atoms_move_out_from_slab_middle_A": {"O": -0.24}}, "measured": ["Measured on BaTiO3 (P4mm): electron affinity 3.82 eV.", "Measured on BaTiO3 (phase not stated): electron affinity 3.82 eV (conduction band minimum relative to vacuum)."], "structure": {"cell": {"a": 5.68, "c": 6.994}, "sites": [["Ba", "3a", 0, 0, 0], ["Ti", "3a", 0, 0, 0.4866], ["O", "9b", 0.1635, 0.8365, 0.3496]], "relaxed_in": "r²SCAN", "starting_structure": "a measured one from the Crystallography Open Database", "slab": {"atoms": 40, "thickness_A": 22.7, "surface_cell": {"a": 4.02, "b": 5.7, "gamma": 89.7}}}, "ground_state": {"method": "r²SCAN", "program": "dft", "energy_above_hull_meV_per_atom": 0, "magnetic_order": "none"}, "notes_on_the_results": {"notes": ["Another cut of this face gives 1.26 J/m²."]}, "run_times": {"this_property": ["The learned potential PET-OMat, first guess at the structure, which DFT may not use (5 atoms): 10 s on 4 vCPUs (AMD EPYC).", "The learned potential PET-OMat, screening and relaxations of candidate slabs, 4 runs (at most 128 atoms): from 38 s (1 face) to 4.4 min (12 faces) on 16 vCPUs, summing to 7.1 min.", "r²SCAN single point, 8 runs (cell with vacuum): from 22 s (40 atoms, 20 k-points) to 5.8 min (55 atoms, 80 k-points) on 16 vCPUs, summing to 12 min.", "r²SCAN single point, 12 runs: from 4 s (5 atoms, 150 k-points) to 81 s (35 atoms, 6 k-points, cell with vacuum) on 4 vCPUs, summing to 7.8 min.", "r²SCAN relaxation in a fixed cell, 6 runs (cell with vacuum): from 54 s (40 atoms, 12 k-points, 5 steps) to 9.6 min (55 atoms, 9 k-points, 12 steps) on 16 vCPUs, summing to 19 min.", "r²SCAN single point with band energies, 3 runs (cell with vacuum): from 2.2 min (40 atoms, 20 k-points, bands at 46 k-points) to 3.1 min (55 atoms, 12 k-points, bands at 29 k-points) on 16 vCPUs, summing to 7.9 min.", "r²SCAN single point with band energies, 2 runs (5 atoms, bands at 1 k-point): 2 s (128 k-points) and 5 s (108 k-points) on 4 vCPUs (AMD EPYC).", "HSE06 single point with band energies (5 atoms, 128 k-points, bands at 2 k-points): 12 s on 16 vCPUs (Intel Xeon).", "HSE06 single point, 3 runs (cell with vacuum): from 2.5 min (30 atoms, 9 k-points) to 10 min (35 atoms, 6 k-points) on 16 vCPUs (AMD EPYC), summing to 16 min.", "Together these used 17 vCPU-hours.", "These runs were for 5 cuts of its faces together."]}}